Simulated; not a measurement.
{"formula": "Zr2GaAl2", "space_group": "Fdd2", "property": "optical response and colour of a metal", "method": {"name": "r²SCAN", "program": "dft", "known_error": "In our tests on 21 metals, its reflectance near 633 nm missed the measured one by 4 percentage points in the median, but by 19 to 28 in copper, TiN and AuAl₂, and in an earlier test by 38 in VN."}, "notes": ["The spectrum is that of independent particles, without local fields or spin–orbit coupling. The free electrons' damping isn't calculated, but taken as 0.1 eV. The transitions between bands are smeared by 0.1 eV, and their lifetimes, which would smooth peaks and dips, are left out.", "A reflectance is a flat surface's at normal incidence, and the colour is that of its mirror reflection in daylight. They and ε are means over polarisations. The film is free-standing and has that mean ε, and the sunlight is AM1.5G. The sphere is far smaller than the wavelength, and a value for a range is a mean over photon energy.", "The lowest plasmon is taken as the first energy at which ε₁ rises through zero with an ε₂ under 2, or under 5 if that zero is sharp. The strongest peak of energy loss can lie far higher. Over 8 eV ε₁ often grazes zero, so the plasmon can be many eV wide, and another zero could have counted. Its energy hasn't been tested against measurement."], "structure": {"cell": {"a": 9.567, "b": 13.722, "c": 5.604}, "sites": [["Zr", "16b", 0.0682, 0.1972, 0], ["Ga", "8a", 0, 0, 0.127], ["Al", "16b", 0.0683, 0.1137, 0.5022]], "relaxed_in": "r²SCAN", "starting_structure": "a calculated one, made by putting other elements into a structure from the Materials Project or the Crystallography Open Database and relaxing it with the learned potential PET-OMat"}, "values": {"unscreened_plasma_energy_of_free_electrons_eV": 3.14, "least_unscreened_plasma_energy_over_polarisations_eV": 2.53, "polarisation_of_plasmon_and_onset": "along c", "lowest_plasmon_eV": 15.98, "interband_onset_eV": null, "reflectance_percent": {"450 nm": 49, "550 nm": 49, "633 nm": 52, "650 nm": 52}, "permittivity_at_633_nm": {"ε1": 4.2, "ε2": 21}, "interband_ε2": {"0.5 eV": 55, "0.75 eV": 25, "1 eV": 26, "1.25 eV": 25, "1.5 eV": 24, "2 eV": 20, "3 eV": 16, "5 eV": 12}, "colour_CIELAB": {"L*": 76, "a*": 1, "b*": 1, "C*": 1}, "sunlight_absorbed_by_an_opaque_piece_percent": 47, "daylight_through_a_10_nm_film_percent": 23, "width_of_hyperbolic_range_eV": 0.0, "absorption_of_a_small_sphere_in_water_um2_per_um3": {"400 to 700 nm": 13, "700 to 1350 nm": 4.9}, "mean_interband_ε2_from_800_to_2500_nm": 28}, "ground_state": {"method": "r²SCAN", "program": "dft", "energy_above_hull_meV_per_atom": 46, "magnetic_order": "none"}, "notes_on_the_results": {"notes": ["The free electrons' plasma energy is 3.14 eV (3.0 along a, 2.5 along b and 3.8 along c). The plasmon is given for light polarised along c, where the crystal conducts best. That polarisation's ε₁ first rises through zero at 1.07 eV, but with an ε₂ of 26 that is too damped to count as a plasmon. The lowest zero that is sharp, or has little loss, is the plasmon at 15.98 eV.", "For light polarised along c, the ε₂ of the transitions between bands is already over 1 at 0.3 eV, the lowest energy that is looked at, so no onset is given. A clear window, in which it stays under 1 just above the plasmon, is looked for only where the plasmon lies under 5 eV.", "At 633 nm, depending on the polarisation, it reflects 49% along a, 53% along b and 52% along c, a contrast of 4 points.", "The absorption of a small sphere of it in water has no strong, clear peak between 0.5 and 5 eV, but rises to 42 μm² per μm³ by 5 eV. The sphere's plasmon needs ε₁ near −3.5 and a small ε₂.", "From 3.46 eV to 4.42 eV, ε₁ is negative for one polarisation and positive for another, and that is the widest of several such stretches. But to count as hyperbolic it has to be larger in size than ε₂ in both, and no such range is 0.05 eV wide. Within that stretch it comes nearest at 4.18 eV, where ε is 0.24 + 12i along a, 0.83 + 12i along b and −0.74 + 10i along c."]}, "run_times": {"this_property": ["r²SCAN single point with independent-particle optics (10 atoms, 384 k-points, 192-point k-mesh for the optics, 118 bands, k·p interpolation between the k-points): 1.8 min on 4 vCPUs (AMD EPYC)."]}}